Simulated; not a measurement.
{"formula": "Hg2ZnTe3", "space_group": "Cc", "property": "Bader charges", "method": {"name": "r²SCAN+rVV10, with Bader's analysis of the density", "program": "our DFT code", "known_error": "In our tests on over 100 crystals, our DFT code's and VASP's mean charges of an element differed by 0.01 e in the median, and by about 0.3 e at most, in perchlorates, where our DFT code's match a calculation with all the electrons."}, "notes": ["Sites are numbered by element in the order of the structure's list, and are given only where an element's atoms differ by 0.05 e or more.", "A Bader charge is not an oxidation state: in a salt it's usually smaller, and in an alloy it also counts how the atoms share the space.", "Our own script averages the atoms' charges, and gives any maximum of the density on a bond between two like atoms of a non-metal or metalloid to those atoms.", "The values leave out spin–orbit coupling.", "The remaining notes are on the crystal's structure and ground state.", "With spin–orbit coupling a gap in r²SCAN+rVV10 is usually too narrow, so it needn't be nearer the real one than the gap without."], "caution": "The crystal's structure or ground state is in some doubt; see the notes after the results.", "values": {"mean_charges_e": {"Hg": 0.17, "Zn": 0.59, "Te": -0.31}, "charges_of_unlike_sites_e": {"Te1": -0.37, "Te2": -0.28, "Te3": -0.28}, "mean_basin_volumes_Å3": {"Hg": 29.4, "Zn": 17.2, "Te": 39.2}}, "structure": {"cell": {"a": 7.79, "b": 13.539, "c": 7.785, "beta": 109.25}, "sites": [["Hg", "4a", 0, 0.0847, 0], ["Hg", "4a", 0.0037, 0.2551, 0.4996], ["Zn", "4a", 0.0009, 0.42, 0.9984], ["Te", "4a", 0.1163, 0.4261, 0.3588], ["Te", "4a", 0.1212, 0.2603, 0.8824], ["Te", "4a", 0.1428, 0.0846, 0.3833]], "relaxed_in": "r²SCAN+rVV10", "starting_structure": "a calculated one from the Alexandria database"}, "ground_state": {"method": "r²SCAN+rVV10", "program": "our DFT code", "energy_above_hull_meV_per_atom": 5, "magnetic_order": "none"}, "notes_on_the_results": {"notes": ["The remaining notes are on the crystal's structure and ground state.", "In r²SCAN+rVV10, a gap as narrow as this crystal's is often half the real one, or less."]}, "run_times": {"this_property": ["Our DFT code, r²SCAN+rVV10 single point with Bader charges (12 atoms, 108 k-points): 23 s on 16 vCPUs (AMD EPYC)."]}}